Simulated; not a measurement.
{"formula": "BaRhRuO6", "space_group": "P312", "property": "surface energy and work function", "of": {"face": "(1 0 -1 0)", "terminations": ["BaO2, with Ru at 1.50 Å beneath it as cut", "Rh, with 2 O at 0.27 Å beneath it as cut"]}, "method": {"name": "r²SCAN on a slab", "program": "dft", "known_error": "In our r²SCAN tests on four faces of Fe and Ni, work functions were 0.25 to 1.0 eV too low, and Fe's mean surface energy matched measurement; other magnets' are untested."}, "notes": ["The slab was started in the crystal's magnetic order, and no other was tried at the face.", "The surface stress is rough: in our test on one face of a metal, it went from 0.8 to 1.9 N/m with the mesh and the thickness.", "The moments are sizes, for each element's outermost atoms, however deep those lie. Each is within a sphere whose radius is about 0.4 of its atom's shortest bond, so a change in that bond at the face changes the value by that alone.", "The cut breaks 6.8 Ba–O (2.68 Å) and 6.8 Rh–O (1.96 Å) bonds per nm², for the two new faces together.", "The slab's two sides differ, so its energy and stress are their means, and any pair of numbers is in the order of the terminations.", "The slab is bare and stoichiometric. A learned potential (PET-OMat) chose its cut and starting positions, from which r²SCAN relaxed it, with its middle held. A reconstruction may have been missed, and no other thickness was tried.", "The remaining notes are on the crystal's structure and ground state.", "The ground state leaves out spin–orbit coupling, which is strong on Rh and Ru, and can change or remove the moments, and with them the order and any gap.", "r²SCAN can choose the wrong magnetic order, or give one to a crystal that really has none."], "caution": "The crystal's structure or ground state is in some doubt; see the notes after the results.", "structure": {"cell": {"a": 5.246, "c": 5.595}, "sites": [["Ba", "1a", 0, 0, 0], ["Rh", "1d", "1/3", "2/3", 0.5], ["Ru", "1f", "2/3", "1/3", 0.5], ["O", "6l", 0.3936, 0.0052, 0.3091]], "relaxed_in": "r²SCAN", "starting_structure": "a calculated one from the Alexandria database", "slab": {"atoms": 54, "thickness_A": 13.6, "surface_cell": {"a": 5.25, "b": 11.19, "gamma": 90.0}}}, "values": {"mean_surface_energy_J_per_m2": 1.11, "work_function_eV": [3.5, 5.38], "mean_tensile_surface_stress_averaged_over_directions_N_per_m": -0.6, "outer_atoms_move_out_from_slab_middle_A": [{"Ba": -0.32, "O": -0.16}, {"Rh": -0.24}], "moment_within_spheres_of_topmost_atoms_μB": [{"Ru": 0.67, "Rh": 0.58}, {"Ru": 0.82, "Rh": 0.07}], "their_moment_within_spheres_in_the_crystal_μB": [{"Ru": 1.11, "Rh": 0.53}, {"Ru": 1.11, "Rh": 0.53}]}, "ground_state": {"method": "r²SCAN", "program": "dft", "energy_above_hull_meV_per_atom": 21, "magnetic_order": "antiferromagnetic"}, "notes_on_the_results": {"notes": ["Another cut of this face gives 0.98 J/m², as the mean of its two sides.", "The remaining notes are on the crystal's structure and ground state.", "Without a U, the gap in r²SCAN of a compound with moments on an open d shell can be several times too narrow."]}, "run_times": {"this_property": ["The learned potential PET-OMat, first guess at the structure, which DFT may not use (18 atoms): 10 s on 4 vCPUs (AMD EPYC).", "The learned potential PET-OMat, screening and relaxations of candidate slabs, 4 runs: from 1.9 min (at most 96 atoms, 1 face) to 6.7 min (at most 200 atoms, 5 faces) on 16 vCPUs, summing to 15 min.", "r²SCAN relaxation in a fixed cell, 4 runs (spin-polarised, cell with vacuum): from 2.9 min (36 atoms, 28 k-points, 6 steps) to 7.8 min (54 atoms, 21 k-points, 8 steps) on 16 vCPUs (AMD EPYC), summing to 19 min.", "r²SCAN single point, 7 runs (spin-polarised): from 2.9 min (18 atoms, 836 k-points) to 6.3 min (54 atoms, 55 k-points, cell with vacuum) on 16 vCPUs (AMD EPYC), summing to 30 min.", "r²SCAN single point with band energies, 2 runs (54 atoms, bands at 22 k-points, spin-polarised, cell with vacuum): 5.8 min (44 k-points) and 6.7 min (55 k-points) on 16 vCPUs (AMD EPYC).", "Together these used 21 vCPU-hours.", "These runs were for 4 cuts of its faces together."]}}